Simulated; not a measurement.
{"material": "Zr₂Pd on β-Ga₂O₃(001)", "family": "contacts to zinc oxide and gallium oxide", "design": {"semiconductor": "beta-Ga2O3", "face": "(001)", "contact": "Zr2Pd"}, "name": "Zr₂Pd on β-Ga₂O₃(001)", "semiconductor": "beta-Ga2O3", "semiconductor_face": "(001)", "contact": "Zr2Pd", "contact_structure": "relaxed from COD 1522408", "contact_space_group": "I4/mmm", "spin": "none, so any magnetic order is left out", "terminating_element": null, "segregated_element": null, "method": "Periodic cells of alternating semiconductor and contact, each with two interfaces and its own orientation of the contact, which takes the strain. The learned potential PET-MAD chose each cell's endings and arrangement. The DFT code then relaxed all but the semiconductor's middle in r²SCAN (PAW, 480 eV). A barrier joins r²SCAN's Fermi level to the bulk's HSE06 band edges through the electrostatic potential in that middle. It and the interface energy are means of the cell's two interfaces. The interface energy is against the bulk semiconductor and the strained contact, whose strain energy is the learned potential's, at the chemical potentials given, which are in the middle of any range that is left free, and against the pure element for any added atoms. That with no reservoir has each cell at the potentials that favour it least, of those that the two crystals allow. A relaxation has settled once its forces are under 0.12 eV/Å and the next step promises under 0.03 eV, or once they are under 0.35 eV/Å and two steps have gained under 0.03 eV.", "check_against_measurements": {"summary": "This method failed its comparison with measurements on such contacts. Against published electron barriers of 28 contacts on ZnO and β-Ga₂O₃, it was 0.57 eV off (root mean square), and 0.28 eV too low on average. The difference between two contacts was 0.75 eV off, which is worse than the 0.25 eV of predicting none, as it makes barriers vary with the metal far more than measured ones do. Compounds and interface energies are unchecked. That comparison came before the search was made to favour stoichiometric faces, and a rerun of most of its cases was still worse than predicting none. The calculated gaps of ZnO and β-Ga₂O₃ are only 2.50 and 4.19 eV, against a measured 3.35 (as quoted in Allen's thesis, University of Canterbury, 2008) and 4.88 (as quoted by Mock et al., Physical Review B 96, 245205, 2017), so hole barriers are probably too low. So these values are this method's, and aren't known to be a real contact's.", "properties": {}}, "notes": ["every interface is clean and at 0 K; the search lets the outer 3 to 4 Å of each crystal mix, which for a reactive metal can take up most or all of the contact, as that may be only 11 Å thick", "the search is short and can miss the lowest arrangement, and the barriers have no image lowering or band bending", "the k-mesh is shifted to leave out the zone's centre, so states at a band's very edge aren't sampled; a negative barrier means that the Fermi level lies in the band, and its size is rough", "in choosing the cells, any more or less O than a stoichiometric face has was priced at whichever end of the semiconductor's range of chemical potentials favours it least"], "caution": "Some of these results are doubtful; see the notes after them.", "electron_barrier_eV": -0.07, "hole_barrier_eV": 4.26, "hse06_band_gap_eV": 4.19, "interface_energy_J_per_m2": -4.75, "interface_energy_with_no_reservoir_J_per_m2": -1.51, "values_are": "means over the cells", "cells_without_a_result": 0, "barrier_standard_error_eV": 0.22, "barrier_standard_error_is": "from the difference between a cell's two interfaces", "chemical_potentials_against_the_elements_eV": {"Ga": -2.61, "O": -1.74, "Zr": -0.38, "Pd": -0.75}, "cells": [{"contact_face": "(101)", "contact_strains_percent": [4.4, -5.4], "area_angstrom2": 37.2, "formula": "Ga32O56Pd8Zr19", "electron_barrier_eV": -0.11, "hole_barrier_eV": 4.3, "interface_energy_J_per_m2": -4.75, "rough_electron_barriers_at_the_semiconductors_upper_and_lower_faces_from_the_field_in_its_middle_eV": [0.08, -0.3], "k_mesh": [4, 4, 1], "largest_force_eV_per_angstrom": 0.102, "relaxation_settled": true, "thickest_mixed_layer_angstrom": 1.2, "contact_atoms": 27, "contact_atoms_over_3.6_angstrom_from_the_semiconductors": 13, "structure_from_the_learned_potential": {"lattice_angstrom": [[-6.077, 0.0, 0.0], [1.519, -6.128, 0.0], [-1.87, 2.045, 38.87]], "species": ["Zr", "Zr", "Pd", "Pd", "O", "Zr", "O", "Zr", "Zr", "O", "O", "O", "O", "Ga", "Ga", "O", "O", "Ga", "Ga", "O", "O", "O", "O", "Ga", "Ga", "O", "O", "Ga", "Ga", "O", "O", "O", "O", "Ga", "Ga", "O", "O", "Ga", "Ga", "O", "O", "O", "O", "Ga", "Ga", "O", "O", "Ga", "Ga", "O", "O", "O", "O", "Ga", "Ga", "O", "O", "Ga", "Ga", "O", "O", "O", "O", "Ga", "Ga", "O", "O", "Ga", "Ga", "O", "O", "O", "O", "Ga", "Ga", "O", "O", "Ga", "Ga", "O", "O", "O", "O", "Ga", "Ga", "O", "Ga", "Ga", "O", "O", "O", "O", "O", "Zr", "O", "Zr", "Zr", "Zr", "O", "Pd", "Pd", "Zr", "Zr", "Zr", "Zr", "Pd", "Pd", "Zr", "Zr", "Zr", "Zr", "Pd", "Pd", "Zr", "Zr"], "cartesian_positions_angstrom": [[-0.36, -1.252, -15.54], [0.402, -4.348, -15.294], [-3.961, -2.107, -14.738], [-3.019, -5.241, -14.57], [-1.183, -1.018, -13.598], [-1.333, -3.047, -13.107], [-0.055, -4.7, -13.059], [-2.938, -0.261, -12.686], [-4.499, -6.062, -12.341], [-2.839, -2.214, -11.89], [0.072, -2.035, -11.807], [-2.808, -6.002, -11.044], [0.094, -6.023, -10.738], [0.11, -2.762, -10.152], [-2.961, -2.789, -10.158], [-4.47, -3.853, -10.048], [-1.424, -3.8, -10.009], [-1.488, -5.688, -9.572], [-4.611, -5.646, -9.341], [-3.022, -1.436, -8.887], [0.064, -1.43, -8.85], [-3.013, -5.493, -8.215], [-0.021, -5.508, -8.109], [-4.545, -1.304, -7.431], [-1.525, -1.289, -7.396], [-4.55, -3.231, -7.242], [-1.52, -3.2, -7.213], [-3.028, -4.187, -6.813], [-0.004, -4.153, -6.781], [0.012, -0.94, -6.296], [-3.049, -0.936, -6.294], [-3.038, -4.652, -5.07], [-0.001, -4.653, -5.054], [0.0, -1.377, -4.484], [-3.038, -1.377, -4.484], [-4.557, -2.371, -4.196], [-1.519, -2.371, -4.196], [-4.557, -4.28, -3.866], [-1.519, -4.28, -3.866], [0.0, -0.043, -3.178], [-3.038, -0.043, -3.178], [-3.038, -4.115, -2.462], [0.0, -4.115, -2.462], [-3.038, -6.005, -1.775], [0.0, -6.005, -1.775], [-4.557, -1.787, -1.445], [-1.519, -1.787, -1.445], [-3.038, -2.78, -1.156], [0.0, -2.78, -1.156], [-4.557, -5.652, -0.616], [-1.519, -5.652, -0.616], [-3.038, -3.248, 0.616], [0.0, -3.248, 0.616], [-4.557, -6.119, 1.156], [-1.519, -6.119, 1.156], [-4.557, -0.985, 1.445], [-1.519, -0.985, 1.445], [-4.557, -2.894, 1.775], [-1.519, -2.894, 1.775], [-4.557, -4.785, 2.462], [-1.519, -4.785, 2.462], [-3.038, -2.729, 3.178], [0.0, -2.729, 3.178], [-3.038, -4.619, 3.866], [0.0, -4.619, 3.866], [-4.557, -0.401, 4.196], [-1.519, -0.401, 4.196], [-3.038, -1.394, 4.484], [0.0, -1.394, 4.484], [-4.562, -4.253, 5.059], [-1.514, -4.257, 5.058], [-3.04, -1.854, 6.279], [-0.002, -1.848, 6.28], [-4.56, -4.711, 6.811], [-1.513, -4.714, 6.812], [-3.037, -5.688, 7.173], [0.002, -5.69, 7.247], [-1.52, -1.495, 7.4], [-4.56, -1.48, 7.4], [-1.508, -3.382, 8.149], [-4.583, -3.4, 8.177], [-3.066, -1.326, 8.81], [0.021, -1.28, 8.83], [-3.0, -3.198, 9.525], [0.02, -3.159, 9.544], [-3.077, -5.098, 9.959], [1.439, -6.054, 10.066], [-3.162, -0.094, 10.156], [-0.141, -5.07, 10.205], [-1.471, -2.649, 10.642], [-4.51, -2.891, 10.76], [-0.217, -0.366, 11.888], [-3.144, -0.706, 11.934], [-1.157, -2.184, 12.626], [-2.225, -4.194, 12.684], [-0.281, -5.217, 12.722], [-4.059, -3.024, 12.756], [-3.24, -5.966, 13.442], [-5.411, -1.823, 13.684], [-2.427, -0.956, 14.939], [-1.78, -3.953, 15.076], [0.151, -1.888, 15.745], [0.863, -4.942, 15.779], [-2.498, -5.864, 16.942], [-3.246, -2.779, 17.02], [-0.678, -3.712, 17.859], [-1.44, -0.665, 17.84], [-4.426, -4.722, 19.154], [-5.188, -1.659, 19.157], [-1.518, -5.589, 20.054], [-2.286, -2.536, 20.094], [0.073, -3.425, 21.414], [-0.702, -0.539, 21.333], [-3.489, -4.454, 22.218], [-4.174, -1.364, 22.334]]}, "structure_relaxed_in_r2scan": {"lattice_angstrom": [[-6.077, 0.0, 0.0], [1.519, -6.128, 0.0], [-1.89, 2.07, 38.905]], "species": ["Zr", "Zr", "Pd", "Pd", "O", "Zr", "O", "Zr", "Zr", "O", "O", "O", "O", "Ga", "Ga", "O", "O", "Ga", "Ga", "O", "O", "O", "O", "Ga", "Ga", "O", "O", "Ga", "Ga", "O", "O", "O", "O", "Ga", "Ga", "O", "O", "Ga", "Ga", "O", "O", "O", "O", "Ga", "Ga", "O", "O", "Ga", "Ga", "O", "O", "O", "O", "Ga", "Ga", "O", "O", "Ga", "Ga", "O", "O", "O", "O", "Ga", "Ga", "O", "O", "Ga", "Ga", "O", "O", "O", "O", "Ga", "Ga", "O", "O", "Ga", "Ga", "O", "O", "O", "O", "Ga", "Ga", "O", "Ga", "Ga", "O", "O", "O", "O", "O", "Zr", "O", "Zr", "Zr", "Zr", "O", "Pd", "Pd", "Zr", "Zr", "Zr", "Zr", "Pd", "Pd", "Zr", "Zr", "Zr", "Zr", "Pd", "Pd", "Zr", "Zr"], "cartesian_positions_angstrom": [[-0.521, -1.298, -15.53], [0.222, -4.438, -15.329], [-3.993, -2.268, -14.769], [-3.193, -5.172, -14.597], [-1.169, -1.137, -13.579], [-1.48, -3.155, -13.062], [-0.184, -4.814, -13.096], [-3.044, -0.369, -12.972], [-4.581, -6.105, -12.331], [-2.903, -2.174, -11.86], [0.033, -2.091, -11.79], [-2.841, -5.994, -11.048], [0.169, -5.976, -10.67], [0.103, -2.756, -10.133], [-2.967, -2.763, -10.15], [-4.465, -3.799, -9.917], [-1.437, -3.793, -9.99], [-1.485, -5.699, -9.684], [-4.578, -5.625, -9.333], [-2.996, -1.406, -8.865], [0.069, -1.431, -8.804], [-2.996, -5.494, -8.184], [0.019, -5.494, -8.071], [-4.527, -1.275, -7.433], [-1.507, -1.255, -7.408], [-4.53, -3.191, -7.135], [-1.508, -3.173, -7.147], [-3.012, -4.181, -6.818], [0.011, -4.144, -6.785], [0.026, -0.919, -6.264], [-3.032, -0.915, -6.268], [-3.032, -4.63, -5.041], [0.001, -4.626, -5.025], [0.0, -1.377, -4.484], [-3.038, -1.377, -4.484], [-4.557, -2.371, -4.196], [-1.519, -2.371, -4.196], [-4.557, -4.28, -3.866], [-1.519, -4.28, -3.866], [0.0, -0.043, -3.178], [-3.038, -0.043, -3.178], [-3.038, -4.115, -2.462], [0.0, -4.115, -2.462], [-3.038, -6.005, -1.775], [0.0, -6.005, -1.775], [-4.557, -1.787, -1.445], [-1.519, -1.787, -1.445], [-3.038, -2.78, -1.156], [0.0, -2.78, -1.156], [-4.557, -5.652, -0.616], [-1.519, -5.652, -0.616], [-3.038, -3.248, 0.616], [0.0, -3.248, 0.616], [-4.557, -6.119, 1.156], [-1.519, -6.119, 1.156], [-4.557, -0.985, 1.445], [-1.519, -0.985, 1.445], [-4.557, -2.894, 1.775], [-1.519, -2.894, 1.775], [-4.557, -4.785, 2.462], [-1.519, -4.785, 2.462], [-3.038, -2.729, 3.178], [0.0, -2.729, 3.178], [-3.038, -4.619, 3.866], [0.0, -4.619, 3.866], [-4.557, -0.401, 4.196], [-1.519, -0.401, 4.196], [-3.038, -1.394, 4.484], [0.0, -1.394, 4.484], [-4.56, -4.269, 5.026], [-1.513, -4.272, 5.027], [-3.032, -1.87, 6.25], [0.005, -1.86, 6.255], [-4.552, -4.719, 6.806], [-1.51, -4.724, 6.808], [-3.031, -5.712, 7.08], [0.009, -5.71, 7.156], [-1.509, -1.512, 7.412], [-4.55, -1.501, 7.412], [-1.498, -3.393, 8.112], [-4.573, -3.405, 8.129], [-3.042, -1.335, 8.767], [0.037, -1.281, 8.798], [-2.956, -3.216, 9.542], [0.054, -3.182, 9.562], [-3.041, -5.134, 9.881], [1.472, -6.075, 10.09], [-3.125, -0.122, 10.155], [-0.114, -5.097, 10.135], [-1.435, -2.657, 10.607], [-4.47, -2.924, 10.702], [-0.178, -0.357, 11.889], [-3.09, -0.771, 11.895], [-1.176, -2.17, 12.665], [-2.259, -4.185, 12.64], [-0.317, -5.214, 12.768], [-4.068, -3.003, 12.762], [-3.266, -5.923, 13.495], [-5.402, -1.826, 13.716], [-2.446, -0.914, 14.971], [-1.793, -3.9, 15.087], [0.191, -1.849, 15.759], [0.873, -4.924, 15.762], [-2.514, -5.838, 17.006], [-3.275, -2.778, 17.071], [-0.594, -3.656, 17.791], [-1.377, -0.645, 17.768], [-4.478, -4.734, 19.155], [-5.227, -1.65, 19.229], [-1.56, -5.588, 20.042], [-2.352, -2.546, 20.059], [-0.111, -3.444, 21.499], [-0.91, -0.615, 21.456], [-3.636, -4.451, 22.198], [-4.272, -1.37, 22.248]]}}, {"contact_face": "(101)", "contact_strains_percent": [4.4, -5.4], "area_angstrom2": 37.2, "formula": "Ga32O56Pd8Zr19", "electron_barrier_eV": -0.03, "hole_barrier_eV": 4.21, "interface_energy_J_per_m2": -4.74, "rough_electron_barriers_at_the_semiconductors_upper_and_lower_faces_from_the_field_in_its_middle_eV": [0.37, -0.43], "k_mesh": [4, 4, 1], "largest_force_eV_per_angstrom": 0.119, "relaxation_settled": true, "thickest_mixed_layer_angstrom": 0.7, "contact_atoms": 27, "contact_atoms_over_3.6_angstrom_from_the_semiconductors": 14, "structure_from_the_learned_potential": {"lattice_angstrom": [[-6.077, 0.0, 0.0], [1.519, -6.128, 0.0], [-0.809, 1.219, 38.972]], "species": ["Zr", "Zr", "Pd", "Pd", "Zr", "Zr", "O", "O", "Zr", "Zr", "O", "O", "O", "O", "Ga", "Ga", "O", "O", "Ga", "Ga", "O", "O", "O", "O", "Ga", "Ga", "O", "O", "Ga", "Ga", "O", "O", "O", "O", "Ga", "Ga", "O", "O", "Ga", "Ga", "O", "O", "O", "O", "Ga", "Ga", "O", "O", "Ga", "Ga", "O", "O", "O", "O", "Ga", "Ga", "O", "O", "Ga", "Ga", "O", "O", "O", "O", "Ga", "Ga", "O", "O", "Ga", "Ga", "O", "O", "O", "O", "Ga", "Ga", "O", "O", "Ga", "Ga", "O", "O", "O", "O", "Ga", "Ga", "O", "O", "Ga", "Ga", "O", "O", "O", "O", "Zr", "Zr", "O", "Zr", "O", "Pd", "Pd", "Zr", "Zr", "Zr", "Zr", "Pd", "Pd", "Zr", "Zr", "Zr", "Zr", "Pd", "Pd", "Zr", "Zr"], "cartesian_positions_angstrom": [[0.05, -1.636, -15.751], [0.124, -4.833, -15.464], [-2.657, -1.112, -15.031], [-3.155, -5.276, -14.888], [-4.525, -2.946, -13.252], [-1.487, -2.967, -13.209], [0.04, -4.591, -13.165], [-3.025, -4.474, -12.765], [-4.558, -6.132, -12.483], [-1.525, -6.091, -12.467], [0.014, -2.129, -11.888], [-3.017, -2.039, -11.903], [0.008, -6.047, -10.816], [-3.061, -6.138, -10.774], [-3.036, -2.751, -10.17], [0.006, -2.77, -10.124], [-1.521, -3.816, -10.086], [-4.548, -3.807, -10.059], [-4.554, -5.689, -9.484], [-1.527, -5.695, -9.48], [-3.03, -1.451, -8.854], [-0.011, -1.45, -8.841], [-0.0, -5.497, -8.175], [-3.037, -5.504, -8.164], [-1.519, -1.296, -7.412], [-4.558, -1.293, -7.406], [-1.519, -3.218, -7.227], [-4.558, -3.214, -7.222], [-0.0, -4.18, -6.804], [-3.039, -4.177, -6.803], [-0.002, -0.928, -6.29], [-3.036, -0.933, -6.293], [-3.039, -4.647, -5.061], [-0.001, -4.648, -5.061], [0.0, -1.377, -4.484], [-3.038, -1.377, -4.484], [-4.557, -2.371, -4.196], [-1.519, -2.371, -4.196], [-4.557, -4.28, -3.866], [-1.519, -4.28, -3.866], [0.0, -0.043, -3.178], [-3.038, -0.043, -3.178], [-3.038, -4.115, -2.462], [0.0, -4.115, -2.462], [-3.038, -6.005, -1.775], [0.0, -6.005, -1.775], [-4.557, -1.787, -1.445], [-1.519, -1.787, -1.445], [-3.038, -2.78, -1.156], [0.0, -2.78, -1.156], [-4.557, -5.652, -0.616], [-1.519, -5.652, -0.616], [-3.038, -3.248, 0.616], [0.0, -3.248, 0.616], [-4.557, -6.119, 1.156], [-1.519, -6.119, 1.156], [-4.557, -0.985, 1.445], [-1.519, -0.985, 1.445], [-4.557, -2.894, 1.775], [-1.519, -2.894, 1.775], [-4.557, -4.785, 2.462], [-1.519, -4.785, 2.462], [-3.038, -2.729, 3.178], [0.0, -2.729, 3.178], [-3.038, -4.619, 3.866], [0.0, -4.619, 3.866], [-4.557, -0.401, 4.196], [-1.519, -0.401, 4.196], [-3.038, -1.394, 4.484], [0.0, -1.394, 4.484], [-4.559, -4.257, 5.061], [-1.517, -4.256, 5.053], [-3.043, -1.868, 6.27], [0.004, -1.859, 6.277], [-1.513, -4.708, 6.808], [-4.558, -4.711, 6.818], [-3.036, -5.698, 7.183], [0.001, -5.716, 7.188], [-1.522, -1.522, 7.387], [-4.556, -1.499, 7.395], [-1.511, -3.378, 8.142], [-4.557, -3.386, 8.182], [-3.064, -1.33, 8.821], [0.036, -1.328, 8.853], [-3.059, -3.167, 9.57], [0.011, -3.176, 9.567], [0.01, -5.063, 9.915], [-3.022, -5.057, 9.935], [-1.506, -6.048, 9.99], [-4.543, -6.048, 10.021], [-1.533, -2.773, 10.694], [-4.562, -3.032, 10.909], [-2.981, -0.602, 11.697], [0.028, -0.52, 11.794], [-1.441, -1.798, 12.468], [-4.537, -3.518, 12.926], [-0.474, -3.48, 13.204], [-4.414, -0.308, 13.1], [-2.753, -4.439, 13.129], [0.834, -5.484, 14.889], [0.214, -1.964, 14.933], [-1.617, -4.177, 14.957], [-2.582, -1.283, 15.574], [-4.437, -3.425, 16.726], [-5.09, -0.275, 16.763], [-0.233, -5.517, 17.543], [-0.944, -2.467, 17.547], [-2.447, -4.483, 18.803], [-3.219, -1.475, 18.99], [0.654, -3.656, 19.771], [-0.008, -0.57, 19.78], [-0.845, -5.734, 21.125], [-1.502, -2.49, 21.144], [-3.299, -4.707, 21.704], [-4.174, -1.818, 22.218]]}, "structure_relaxed_in_r2scan": {"lattice_angstrom": [[-6.077, 0.0, 0.0], [1.519, -6.128, 0.0], [-0.702, 1.196, 38.973]], "species": ["Zr", "Zr", "Pd", "Pd", "Zr", "Zr", "O", "O", "Zr", "Zr", "O", "O", "O", "O", "Ga", "Ga", "O", "O", "Ga", "Ga", "O", "O", "O", "O", "Ga", "Ga", "O", "O", "Ga", "Ga", "O", "O", "O", "O", "Ga", "Ga", "O", "O", "Ga", "Ga", "O", "O", "O", "O", "Ga", "Ga", "O", "O", "Ga", "Ga", "O", "O", "O", "O", "Ga", "Ga", "O", "O", "Ga", "Ga", "O", "O", "O", "O", "Ga", "Ga", "O", "O", "Ga", "Ga", "O", "O", "O", "O", "Ga", "Ga", "O", "O", "Ga", "Ga", "O", "O", "O", "O", "Ga", "Ga", "O", "O", "Ga", "Ga", "O", "O", "O", "O", "Zr", "Zr", "O", "Zr", "O", "Pd", "Pd", "Zr", "Zr", "Zr", "Zr", "Pd", "Pd", "Zr", "Zr", "Zr", "Zr", "Pd", "Pd", "Zr", "Zr"], "cartesian_positions_angstrom": [[0.161, -1.568, -15.632], [0.156, -4.838, -15.518], [-2.657, -1.163, -14.973], [-3.082, -5.219, -14.976], [-4.53, -2.988, -13.249], [-1.48, -2.995, -13.255], [0.048, -4.613, -13.178], [-2.996, -4.525, -12.81], [-4.542, -6.214, -12.588], [-1.529, -6.149, -12.545], [0.005, -2.157, -11.858], [-3.006, -2.07, -11.89], [-0.013, -6.035, -10.76], [-3.047, -6.13, -10.712], [-3.038, -2.742, -10.16], [-0.0, -2.769, -10.111], [-1.53, -3.791, -9.996], [-4.547, -3.783, -9.983], [-4.561, -5.694, -9.538], [-1.531, -5.696, -9.516], [-3.032, -1.454, -8.813], [-0.014, -1.451, -8.805], [-0.002, -5.501, -8.141], [-3.042, -5.506, -8.13], [-1.521, -1.276, -7.418], [-4.56, -1.273, -7.416], [-1.52, -3.197, -7.138], [-4.561, -3.193, -7.138], [-0.001, -4.182, -6.808], [-3.041, -4.178, -6.809], [-0.003, -0.916, -6.262], [-3.039, -0.918, -6.264], [-3.039, -4.631, -5.034], [-0.0, -4.633, -5.033], [0.0, -1.377, -4.484], [-3.038, -1.377, -4.484], [-4.557, -2.371, -4.196], [-1.519, -2.371, -4.196], [-4.557, -4.28, -3.866], [-1.519, -4.28, -3.866], [0.0, -0.043, -3.178], [-3.038, -0.043, -3.178], [-3.038, -4.115, -2.462], [0.0, -4.115, -2.462], [-3.038, -6.005, -1.775], [0.0, -6.005, -1.775], [-4.557, -1.787, -1.445], [-1.519, -1.787, -1.445], [-3.038, -2.78, -1.156], [0.0, -2.78, -1.156], [-4.557, -5.652, -0.616], [-1.519, -5.652, -0.616], [-3.038, -3.248, 0.616], [0.0, -3.248, 0.616], [-4.557, -6.119, 1.156], [-1.519, -6.119, 1.156], [-4.557, -0.985, 1.445], [-1.519, -0.985, 1.445], [-4.557, -2.894, 1.775], [-1.519, -2.894, 1.775], [-4.557, -4.785, 2.462], [-1.519, -4.785, 2.462], [-3.038, -2.729, 3.178], [0.0, -2.729, 3.178], [-3.038, -4.619, 3.866], [0.0, -4.619, 3.866], [-4.557, -0.401, 4.196], [-1.519, -0.401, 4.196], [-3.038, -1.394, 4.484], [0.0, -1.394, 4.484], [-4.559, -4.274, 5.034], [-1.518, -4.275, 5.024], [-3.045, -1.882, 6.242], [0.004, -1.876, 6.248], [-1.515, -4.718, 6.813], [-4.562, -4.719, 6.824], [-3.04, -5.722, 7.099], [0.0, -5.744, 7.096], [-1.522, -1.552, 7.403], [-4.558, -1.522, 7.403], [-1.516, -3.387, 8.106], [-4.56, -3.39, 8.151], [-3.069, -1.338, 8.785], [0.029, -1.335, 8.817], [-3.082, -3.173, 9.612], [0.025, -3.18, 9.623], [-0.003, -5.085, 9.817], [-3.032, -5.08, 9.862], [-1.514, -6.061, 9.984], [-4.558, -6.054, 10.011], [-1.537, -2.795, 10.654], [-4.56, -3.058, 10.903], [-3.018, -0.65, 11.654], [-0.013, -0.551, 11.743], [-1.466, -1.812, 12.468], [-4.498, -3.486, 13.101], [-0.464, -3.488, 13.137], [-4.466, -0.308, 13.064], [-2.716, -4.47, 13.102], [0.818, -5.489, 14.838], [0.153, -1.928, 14.911], [-1.568, -4.178, 14.908], [-2.731, -1.355, 15.501], [-4.492, -3.444, 16.782], [-5.158, -0.27, 16.786], [-0.352, -5.582, 17.412], [-1.046, -2.461, 17.429], [-2.382, -4.425, 18.772], [-3.211, -1.43, 19.062], [0.687, -3.605, 19.803], [-0.016, -0.533, 19.744], [-0.662, -5.658, 21.295], [-1.361, -2.336, 21.294], [-3.191, -4.704, 21.617], [-4.115, -1.772, 22.185]]}}], "notes_on_the_results": {"notes": ["in cells 1 and 2 one or more of the contact's atoms have at least four O neighbours, as in their oxide, which the mixed layer's thickness can miss; the barrier is that of this reacted interface", "in cells 1 and 2 the two interfaces together hold much more O than the semiconductor's formula gives, as the search could add and remove atoms; a real contact with less O to draw on could have another barrier", "at electron barriers under 0.31 eV the Fermi level is inside r²SCAN's own conduction band, whose electrons may hold the barrier up", "a negative interface energy may mean that the two crystals gain by reacting, or may come from where a free chemical potential was put in its range. The barrier is that of the arrangements found, and another search could give a different one", "the search could add or remove atoms at the chemical potentials given, as if from a reservoir, and the interface energy includes what that gained; had the two crystals been their only source, with pure elements left over, the same cells would give −1.51 J/m², or less if those elements reacted in turn", "the valence edge is the highest level on the k-mesh, without spin–orbit coupling, so the gap and the hole barrier may be a little over this method's converged values"]}, "run_times": ["structure search with the learned potential PET-MAD, 2 runs (115 atoms): 479 to 542 s each on 16 vCPUs (AMD EPYC).", "r²SCAN relaxation, 2 runs (115 atoms): 149 to 170 s each on 16 vCPUs (Intel Xeon).", "r²SCAN single point (115 atoms): 470 s on 16 vCPUs (Intel Xeon).", "r²SCAN single point (115 atoms): 129 s on 16 vCPUs (Intel Xeon)."]}